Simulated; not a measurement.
{"formula": "PoCl3F", "space_group": "C2/m", "property": "refractive index and optical absorption", "method": {"name": "r²SCAN+rVV10 by independent particles, moved to HSE06's gap, without excitons, local fields, phonons or spin–orbit coupling", "program": "dft", "known_error": "In our tests on 54 crystals with direct gaps over 1.2 eV, it missed the refractive index measured below the gap by 3% on average, while Abbe numbers were about a quarter too high, and absorption near the edge was often only half the measured."}, "notes": ["Local fields would lower the index and the absorption most for light polarised perpendicular to its layers. In our tests on four layered semiconductors, that index less the one within the layers was 0.2 to 0.6 too high, so a large birefringence may be half the real one, and a small one many times too small or of the wrong sign. If p, d or f levels of Po form a band edge, spin–orbit coupling mixes them, which can brighten a weak or forbidden transition, though not one that parity forbids, and can shrink the spread between polarisations.", "The onsets share the error of HSE06's gap. We have no test against measurement on compounds of Po or At, and in our tests on 56 of Tl, Pb or Bi, HSE06 without spin–orbit coupling missed the measured gap by 0.5 eV on average, and was usually too wide.", "Coordinates of k are in the reciprocal axes of the conventional cell.", "The remaining notes are on the crystal's structure and ground state.", "Nearly all the compounds of Po from which the hull is built are copies of like elements' compounds, so a missing competing phase is likelier than usual.", "Without spin–orbit coupling, the gap in r²SCAN+rVV10 of a compound of Pb, Bi or Po can be far wider than the real one, as it is in PbTe and Bi₂Te₃.", "With spin–orbit coupling a gap in r²SCAN+rVV10 is usually too narrow, so it needn't be nearer the real one than the gap without."], "caution": "Some of these results are doubtful; see the notes after them.", "structure": {"cell": {"a": 9.766, "b": 8.22, "c": 7.436, "beta": 115.52}, "sites": [["Po", "4i", 0.1687, 0, 0.4324], ["Cl", "4i", 0.2151, 0, 0.1376], ["Cl", "8j", 0.0821, 0.3075, 0.329], ["F", "4i", 0.078, 0, 0.6906]], "relaxed_in": "r²SCAN+rVV10", "starting_structure": "a guess, made by putting other elements into another crystal's structure, with its cell estimated from like compounds, by learned potentials and a fit to DFT's volumes"}, "values": {"refractive_index_at_long_wavelengths": 2.03, "electronic_permittivity": 4.12, "refractive_index_at_589_nm": 2.11, "refractive_index_at_589_nm_by_polarisation": {"at 27° from a": 1.96, "at 53° from c": 2.03, "along b": 2.33}, "birefringence_at_long_wavelengths": 0.305, "birefringence_at_589_nm": 0.37, "abbe_number": 17, "onset_of_direct_absorption_at_1_per_μm_eV": 4.3, "onset_above_band_gap_eV": 0.35, "onset_of_direct_absorption_at_10_per_μm_eV": 4.66, "direct_absorption_at_589_nm_per_μm": 0, "efficiency_of_an_ideal_solar_cell_0.5_μm_thick_by_direct_absorption_percent": 0.0}, "ground_state": {"method": "r²SCAN+rVV10", "program": "dft", "energy_above_hull_meV_per_atom": 71, "magnetic_order": "none"}, "notes_on_the_results": {"notes": ["Every transition is moved up by 0.78 eV, which makes the least direct gap 3.96 eV, as in HSE06. That is also its band gap, to within 0.02 eV.", "The transition across r²SCAN+rVV10's least direct gap, at the zone-boundary point k = (0, 0, 0.5), is weak: its Kane energy 2|p|²/m is 0.04 eV, as a mean over polarisations. The first transition at that point whose mean Kane energy is 1 eV or more lies 0.81 eV higher.", "Direct absorption that is under 1 per μm, but can still matter in a thick piece, begins at the least direct gap of 3.96 eV.", "Some polarisation reaches 1 per μm at 4.07 eV, and at 4.37 eV all of them do, a spread of 0.30 eV. The first polarisation lies along b and the last at 50° from a, 90° apart.", "Up to 11 eV, the mean ε₂, smoothed by 0.1 eV, has peaks of 8.9 at 5.0 eV and 7.3 at 6.0 eV.", "Spin–orbit coupling, which is left out, narrows the least direct gap by 0.70 eV, and may move the onsets by as much."]}, "run_times": {"this_property": ["HSE06 single point with band energies (10 atoms, 18 k-points, bands at 5 k-points): 23 s on 16 vCPUs (Intel Xeon).", "r²SCAN+rVV10 single point with independent-particle optics, 2 runs (10 atoms, 60 k-points): 55 s (1 k-point for the optics, 22 empty bands) and 9.4 min (49 empty bands, k·p interpolation between the k-points) on 4 vCPUs (Intel Xeon).", "Together these used 47 vCPU-minutes."]}}